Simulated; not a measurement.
{"formula": "Tl3Re2NBr10", "space_group": "I4/mmm", "property": "band gap", "method": {"name": "HSE06, without phonons or spin–orbit coupling", "program": "dft", "known_error": "In our one test on a magnet of a 4d or 5d metal HSE06's gap was about 2 eV wider than the measured one, and in 44 magnetic insulators of 3d metals it missed by 0.7 eV on average."}, "notes": ["Whether the gap is direct is judged in the zone of the magnetic cell, which is twice as large as the crystal's primitive cell and folds its bands.", "Spin–orbit coupling, which is left out, may narrow this gap.", "In our tests on 202 insulators with thallium, it took 0.15 eV off the gap in the median, and up to 1.0.", "An atomic sphere holds only a third to three quarters of a 4d or 5d ion's spin.", "The remaining notes are on the crystal's structure and ground state.", "The magnetic orders were compared without spin–orbit coupling, which is strong on Re, and can change which is lowest.", "r²SCAN+rVV10 can choose the wrong magnetic order, or give one to a crystal that really has none."], "caution": "The crystal's structure or ground state is in some doubt; see the notes after the results.", "structure": {"cell": {"a": 7.311, "c": 17.854}, "sites": [["Tl", "2a", 0, 0, 0], ["Tl", "4d", 0, 0.5, 0.25], ["Re", "4e", 0, 0, 0.3994], ["N", "2b", 0, 0, 0.5], ["Br", "4e", 0, 0, 0.2523], ["Br", "16m", 0.2413, 0.2413, 0.3892]], "relaxed_in": "r²SCAN+rVV10", "starting_structure": "a calculated one, made by putting other elements into a structure from the Materials Project or the Crystallography Open Database and relaxing it with the learned potential PET-OMat"}, "values": {"band_gap_eV": 1.75, "gap_type": "indirect", "least_direct_gap_eV": 1.83, "band_gap_with_spin_orbit_eV": null, "sizes_of_the_largest_moments_within_atomic_spheres_μB": {"Re": 0.82, "N": 0.34}}, "ground_state": {"method": "r²SCAN+rVV10", "program": "dft", "energy_above_hull_meV_per_atom": 10, "band_gap_eV": 0.97, "band_gap_with_spin_orbit_eV": 0.76, "magnetic_order": "antiferromagnetic"}, "notes_on_the_results": {"notes": ["HSE06 with spin–orbit coupling isn't set up here for magnets. The change that the coupling makes in r²SCAN+rVV10 would leave a gap of 1.54 eV, but what it does to this partly filled shell there needn't hold in HSE06.", "The remaining notes are on the crystal's structure and ground state.", "The ground state's band edges weren't searched for again with spin–orbit coupling, so its gap with that may be too wide."]}, "run_times": {"this_property": ["HSE06 single point with band energies (32 atoms, 8 k-points, bands at 5 k-points, spin-polarised): 1.8 min on 32 vCPUs (Intel Xeon)."]}}